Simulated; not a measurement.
{"formula": "Y3ScSi2", "space_group": "Immm", "property": "magnetic ground state among collinear orders", "method": {"name": "r²SCAN", "program": "dft", "known_error": "On metals with no moment on V to Ni or in an f shell in our tests, it told rightly whether a magnet has a net moment or is an antiferromagnet in 4 of 7, gave moments to 7 of 18 that have no magnetic order, and made weak magnets' moments several times too large. Its competing phases and elements may have used any of our builds. Put on one zero, their energies agreed within 0.13 meV per atom in nine of ten, but about one magnetic run in fifty ended in another state."}, "notes": ["The moments are spins alone, and a site's is that within a sphere whose radius is about 0.4 of its atom's shortest bond.", "A label such as Y1 counts that element's sites, in the structure's order.", "The polarisation is averaged over about 0.1 eV."], "caution": "Some of these results are doubtful; see the notes after them.", "values": {"magnetic_order": "ferromagnetic", "kind_of_order_is_decided_in_this_method": true, "net_moment_μB_per_formula_unit": 1.5, "magnetisation_T": 0.12, "site_moments_μB": {"Y1": 0.14, "Y2": 0.17, "Sc": 0.22, "Si": -0.04}, "spin_polarisation_at_fermi_level_percent": 37, "list_of_orders": [{"order": "parallel spins", "energy_meV_per_magnetic_atom": 0}, {"order": "another order (no moment on Y)", "energy_meV_per_magnetic_atom": 13.3}, {"order": "no moments", "energy_meV_per_magnetic_atom": 14.8}]}, "structure": {"cell": {"a": 4.258, "b": 4.35, "c": 15.688}, "sites": [["Y", "2a", 0, 0, 0], ["Y", "4j", 0.5, 0, 0.1796], ["Sc", "2c", 0.5, 0.5, 0], ["Si", "4j", 0.5, 0, 0.3697]], "relaxed_in": "r²SCAN", "starting_structure": "a calculated one from the Alexandria database"}, "ground_state": {"method": "r²SCAN", "program": "dft", "energy_above_hull_meV_per_atom": 55}, "notes_on_the_results": {"notes": ["By their coarse meshes of k-points, the list's energies can be several meV off.", "DFT often gives a metal weak moments that the real one lacks, so this one's may not be real.", "This is the lowest state found from 12 collinear starts. The list's distances and energies, per Y or Sc atom, are from rougher runs with fewer k-points, on the structure relaxed from parallel spins. With the two compared states relaxed and with the full k-points, the best other state lies 13.1 meV per Y or Sc atom higher."]}}